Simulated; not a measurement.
{"formula": "LiGaGe", "space_group": "P6_3mc", "property": "band gap", "method": {"name": "HSE06, without phonons or spin–orbit coupling, but for the values that name the coupling", "program": "dft"}, "notes": ["HSE06's band edges were sought on its k-mesh, at points where the ground state's bands lie at or near their edges, and where its own levels pointed to a narrower gap. So a place that symmetry doesn't fix is usually taken from those bands, and is only rough.", "The change that spin–orbit coupling makes to the gap is from HSE06 made self-consistent with it.", "In our tests on 16 gaps under 4 eV, HSE06 with the coupling was 0.2 eV narrower than measured on average, and it can be 1 eV narrower in an ionic crystal.", "Coordinates of k are in the reciprocal axes of the conventional cell.", "The remaining notes are on the crystal's structure and ground state.", "A real form can lie above another if it is made at high pressure or temperature. DFT can also misrank two forms, as r²SCAN puts rutile above anatase, and hcp Co above bcc."], "caution": "Some of these results are doubtful; see the notes after them.", "values": {"band_gap_eV": 0.08, "gap_type": "indirect, but nearly direct", "valence_top_at": "near k = (0.02, 0, 0)", "conduction_bottom_at": "M", "least_direct_gap_eV": 0.1, "least_direct_gap_at": "Γ", "band_gap_with_spin_orbit_eV": 0.0}, "structure": {"cell": {"a": 4.171, "c": 6.792}, "sites": [["Li", "2a", 0, 0, 0], ["Ga", "2b", "1/3", "2/3", 0.2009], ["Ge", "2b", "1/3", "2/3", 0.8164]], "relaxed_in": "r²SCAN", "starting_structure": "a measured one from the Crystallography Open Database"}, "ground_state": {"method": "r²SCAN", "program": "dft", "energy_above_hull_meV_per_atom": 9, "band_gap_eV": 0.0, "magnetic_order": "none"}, "notes_on_the_results": {"notes": ["With the coupling, the bands touch or nearly do, so any gap is under 0.05 eV.", "The real crystal may still have a narrow gap.", "The remaining notes are on the crystal's structure and ground state.", "The crystal lies 9 meV per atom above another structure of this formula, one built by analogy with a form of LiAlGe, in space group F-43m.", "The ground state's bands, in r²SCAN, touch or overlap only slightly, and that functional can close a real gap."], "on_the_method": {"known_error": "In our tests on 27 semiconductors to which it gave under 1 eV, HSE06 missed the measured gap by 0.2 eV on average."}}, "run_times": {"this_property": ["HSE06 single point with band energies, 4 runs (6 atoms, 196 k-points): from 32 s (bands at 3 k-points) to 50 s (bands at 5 k-points) on 16 vCPUs (AMD EPYC), summing to 2.6 min.", "r²SCAN+SOC single point with band energies (6 atoms, 320 k-points, with a search for the band edges over many further k-points): 9 s on 16 vCPUs (AMD EPYC).", "HSE06+SOC single point with band energies (6 atoms, 196 k-points, bands at 4 k-points): 3.7 min on 16 vCPUs (AMD EPYC).", "Together these used 1.7 vCPU-hours."]}}